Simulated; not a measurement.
{"formula": "Ca3ZnAl4O10", "space_group": "Pca2_1", "property": "band gap under pressure", "method": {"name": "r²SCAN, from cells of slightly less and more volume with the shape and atoms relaxed, at 0 K", "program": "dft", "known_error": "In our tests of r²SCAN on nine mostly stiff crystals without moments, the gap's dE/d ln V was on average 1.0 eV from the measured one and its dE/dP 7 meV per GPa, though a soft crystal's error per GPa can be many times that."}, "notes": ["The remaining notes are on the crystal's structure and ground state.", "The gap in r²SCAN is typically 20 to 30% too narrow, by our tests."], "values": {"gap_slope_with_pressure_meV_per_GPa": 21.3, "gap_slope_with_log_volume_eV": -2.23, "least_direct_gap_slope_with_log_volume_eV": -2.23, "hydrostatic_bulk_modulus_GPa": 104}, "structure": {"cell": {"a": 16.749, "b": 5.124, "c": 10.688}, "sites": [["Ca", "4a", 0.1059, 0.2094, 0], ["Ca", "4a", 0.1096, 0.2089, 0.3517], ["Ca", "4a", 0.2087, 0.2294, 0.6612], ["Zn", "4a", 0.0797, 0.6485, 0.5221], ["Al", "4a", 0.0302, 0.1361, 0.6748], ["Al", "4a", 0.0754, 0.6338, 0.8207], ["Al", "4a", 0.1646, 0.764, 0.1718], ["Al", "4a", 0.248, 0.7038, 0.9209], ["O", "4a", 0.0045, 0.5098, 0.9235], ["O", "4a", 0.0579, 0.4666, 0.6806], ["O", "4a", 0.0716, 0.9293, 0.1721], ["O", "4a", 0.0719, 0.9749, 0.8078], ["O", "4a", 0.0851, 0.0151, 0.5471], ["O", "4a", 0.1656, 0.4272, 0.1715], ["O", "4a", 0.1697, 0.5087, 0.8622], ["O", "4a", 0.181, 0.4854, 0.4799], ["O", "4a", 0.212, 0.9115, 0.0408], ["O", "4a", 0.2143, 0.9076, 0.301]], "relaxed_in": "r²SCAN", "starting_structure": "a calculated one from the Materials Project"}, "ground_state": {"method": "r²SCAN", "program": "dft", "energy_above_hull_meV_per_atom": 9, "band_gap_eV": 4.25, "magnetic_order": "none"}, "notes_on_the_results": {"notes": ["With 2% less and more volume (steps of 0.02 in ln V), and the shape and atoms relaxed, the pressure changes by +2.16 and −2.01 GPa, which is a bulk modulus of 104 GPa. Each 1% of volume changes a by 0.28%, b by 0.34% and c by 0.38%.", "The r²SCAN gap changes by +41 meV when squeezed and by −48 meV when stretched, so dE/d ln V is −2.23 eV and dE/dP is 21.3 meV per GPa.", "The gap stays direct, so the least direct gap has nearly the same slope."]}, "run_times": {"this_property": ["r²SCAN relaxation in a fixed cell, 6 runs (72 atoms, 48 k-points): from 64 s to 1.7 min (both of those: 5 steps) on 16 vCPUs (AMD EPYC), summing to 8.3 min.", "r²SCAN single point with band energies, 3 runs (72 atoms, 12 k-points, bands at 48 k-points): 74 to 77 s each on 16 vCPUs (AMD EPYC), summing to 3.8 min.", "Together these used 3.2 vCPU-hours."]}}